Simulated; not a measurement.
{"formula": "Sc3Pt2Zn", "space_group": "P-3m1", "property": "Bader charges", "method": {"name": "r²SCAN, with Bader's analysis of the density", "program": "our DFT code", "known_error": "In our tests on over 100 crystals, our DFT code's and VASP's mean charges of an element differed by 0.01 e in the median, and by about 0.3 e at most, in perchlorates, where our DFT code's match a calculation with all the electrons."}, "notes": ["Sites are numbered by element in the order of the structure's list, and are given only where an element's atoms differ by 0.05 e or more.", "A Bader charge is not an oxidation state: in a salt it's usually smaller, and in an alloy it also counts how the atoms share the space.", "Our own script averages the atoms' charges, and gives any maximum of the density on a bond between two like atoms of a non-metal or metalloid to those atoms.", "Electrons between the atoms, as in an electride, count as an atom's unless the density has a maximum there.", "The values leave out spin–orbit coupling."], "caution": "The crystal's structure or ground state is in some doubt; see the notes after the results.", "values": {"mean_charges_e": {"Sc": 1.62, "Pt": -2.07, "Zn": -0.74}, "charges_of_unlike_sites_e": {"Sc1": 1.62, "Sc2": 1.66, "Sc3": 1.6, "Pt1": -1.84, "Pt2": -2.39, "Pt3": -2.02}, "mean_basin_volumes_Å3": {"Sc": 10.6, "Pt": 28.0, "Zn": 19.4}}, "structure": {"cell": {"a": 4.654, "c": 11.439}, "sites": [["Sc", "2c", 0, 0, 0.2466], ["Sc", "2d", "1/3", "2/3", 0.0795], ["Sc", "2d", "1/3", "2/3", 0.5823], ["Pt", "1a", 0, 0, 0], ["Pt", "1b", 0, 0, 0.5], ["Pt", "2d", "1/3", "2/3", 0.8239], ["Zn", "2d", "1/3", "2/3", 0.3319]], "relaxed_in": "r²SCAN", "starting_structure": "a calculated one from the Alexandria database"}, "ground_state": {"method": "r²SCAN", "program": "our DFT code", "energy_above_hull_meV_per_atom": 8, "magnetic_order": "none"}, "notes_on_the_results": {"notes": ["The remaining notes are on the crystal's structure and ground state.", "The crystal lies 8 meV per atom above another structure of this formula, one built by analogy with a form of Sc₃PdPt₂, in space group P-3m1 too but with its atoms arranged differently."]}, "run_times": {"this_property": ["Our DFT code, r²SCAN single point with Bader charges (12 atoms, 540 k-points): 46 s on 4 vCPUs (Intel Xeon)."]}}